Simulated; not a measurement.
{"formula": "Nd2SiO4Se", "space_group": "Pbcm", "property": "electric field gradients and quadrupole couplings", "method": {"name": "r²SCAN", "program": "our DFT code", "known_error": "In our tests on 74 crystals, 83 quadrupole couplings of various elements lay typically 10% from the measured ones, and within 25% four times in five, though small ones can be far off."}, "notes": ["The gradients are for atoms at rest. Vzz is the tensor's principal value of largest size. A coupling is the size of eQVzz/h, for the isotope's tabulated quadrupole moment Q (Stone, IAEA, INDC(NDS)-0833, 2021). A site's number counts its element's sites in the structure's order.", "Any hyperfine field from the 4f moments of Nd is left out.", "The remaining notes are on the crystal's structure and ground state.", "Nd is calculated as trivalent, with its 4f electrons held in the core, so their moment and levels are left out. Its PAW file is pslibrary's, regenerated with an added f projector that was set by agreement with VASP.", "The gap in r²SCAN is usually too narrow, but the 4f levels that are left out, above all Pr's and Tb's, can really lie inside a wide gap, and make the real one narrower still."], "structure": {"cell": {"a": 6.204, "b": 7.197, "c": 11.054}, "sites": [["Nd", "4c", 0.1079, 0.25, 0], ["Nd", "4d", 0.3718, 0.5352, 0.25], ["Si", "4c", 0.612, 0.25, 0], ["O", "8e", 0.2309, 0.5753, 0.0324], ["O", "8e", 0.4511, 0.2341, 0.6173], ["Se", "4d", 0.0781, 0.8895, 0.25]], "relaxed_in": "r²SCAN", "starting_structure": "a calculated one from the Materials Project"}, "values": {"sites": {"Nd1": {"Vzz_1e21_V_per_m2": null}, "Nd2": {"Vzz_1e21_V_per_m2": null}, "Si": {"Vzz_1e21_V_per_m2": 2.15, "asymmetry": 0.13}, "O1": {"Vzz_1e21_V_per_m2": 4.35, "asymmetry": 0.05, "Vzz_axis": "towards a neighbouring Si", "isotope": "17O", "quadrupole_coupling_size_MHz": 2.69, "highest_NQR_line_MHz": 0.808}, "O2": {"Vzz_1e21_V_per_m2": 3.88, "asymmetry": 0.23, "Vzz_axis": "towards a neighbouring Si", "isotope": "17O", "quadrupole_coupling_size_MHz": 2.4, "highest_NQR_line_MHz": 0.713}, "Se": {"Vzz_1e21_V_per_m2": 3.32, "asymmetry": 0.45}}}, "ground_state": {"method": "r²SCAN", "program": "our DFT code", "energy_above_hull_meV_per_atom": 0, "magnetic_order_without_4f_moments": "none"}, "notes_on_the_results": {"notes": ["In 10²¹ V/m², Vzz comes out as +20.1 (asymmetry 0.65) at Nd1 and +15.4 (asymmetry 0.02) at Nd2. That isn't given as a value, since the 4f electrons are frozen as a round shell, which leaves out their own gradient.", "By Löwdin's projections, O1's p orbital along the axis of Vzz holds 1.63 electrons, and the two across it 1.73 each on average; O2's p orbital along the axis of Vzz holds 1.64 electrons, and the two across it 1.73 each on average. These counts move charge from anions to cations, so they compare only between sites with like neighbours, and to about 0.03 electron. In our tests an imbalance of under 0.2 electron followed the gradient poorly."]}, "run_times": {"this_property": ["Our DFT code, r²SCAN single point with electric field gradients (32 atoms, 72 k-points): 16 s on 16 vCPUs (AMD EPYC).", "Our DFT code, r²SCAN single point (32 atoms, 72 k-points): 16 s on 16 vCPUs (AMD EPYC).", "Together these used 8.5 vCPU-minutes."]}}